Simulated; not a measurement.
{"property": "capture of carriers at a defect's level", "host": "monoclinic HfO₂", "formula": "HfO2", "space_group": "P2_1/c", "defect": "Mg on a site of Hf next to N on a site of O", "symbol": "Mg_Hf–N_O", "level": "(+2/+1)", "lies_on": "site 2 of O's 2 kinds (3 Hf at a mean 2.08 Å in the crystal)", "series": ["Capture at the levels of Mg_Hf–N_O in monoclinic HfO₂", "Capture at the (+2/+1) level of Mg_Hf in monoclinic HfO₂, alone and with a neighbouring defect", "Capture at the (+2/+1) level of N_O in monoclinic HfO₂, alone and with a neighbouring defect"], "method": "Every value is calculated by DFT, and not measured, in our plane-wave PAW DFT code. Each is under its method's name: the screened hybrid HSE06; DD-r²SCAN, which is r²SCAN with a share of 1/ε∞ = 0.22 of unscreened exact exchange; the middle-range hybrid HISS; or plain r²SCAN, whose gap is too narrow. The cell has 144 sites, on r²SCAN's lattice, with one mean-value k-point and smooth cutoffs centred on 510 eV (HSE06 and HISS) and 540 eV (DD-r²SCAN and r²SCAN). Each charge's start came from a search of many sites, shapes and spins in r²SCAN and HSE06, on an earlier build. HSE06 relaxed those starts. To find two states that a downhill path joins, one charge's structure is then given the other charge and relaxed. Each method relaxed both states at those spins, and followed each along the line through the minima, with closed shells kept unpolarised. Lower electronic states were searched for at both minima's structures, and not at the other points. The points take a looser SCF tolerance than the default, which moved a test's energy by under 0.2 meV. Where the carrier leaves its orbital on the defect, the difference of the two curves is extended as a straight line. Levels have Kumagai and Oba's correction (Phys. Rev. B 89, 195205), and count from that method's own band edges. The ions beyond the cell are added, as a second vibration that a point charge displaces, to the relaxation energies, Huang–Rhys factors, light, barriers and cross-sections. Cross-sections follow Alkauskas, Yan and Van de Walle (Phys. Rev. B 90, 075202), on each method's anharmonic curves. All take HSE06's electron–phonon coupling with the bands within 26 meV of the edge, uncorrected for the cell's charge, and a point charge's Sommerfeld factor at HSE06's harmonic mean mass. That analysis is by our own code. There is no spin–orbit coupling, dispersion term, vibrational entropy or narrowing of the gap by vibrations.", "lab_check": {"result": "This kind missed most of the marks that were set before it was compared with measurements. Only its levels passed. The figures are HSE06's, mostly for Si, Ge and GaN, and no gate oxide or silicon nitride was checked.", "levels": "Passed in HSE06 and DD-r²SCAN, and missed in the other two. 55 of 57 were found, and missed by 0.13 eV on average (10% of the gap), and by up to 0.67. DD-r²SCAN's missed by 0.13, HISS's by 0.18 and r²SCAN's by 0.28. Differences within a host missed by 0.14 eV, which is 90% of their mean size, though those over 0.2 eV had the right sign in 93% of pairs. The only three in oxides (Ga₂O₃ and ZnO) were all about 0.4 eV too shallow (34 to 71% of their depth). HSE06's gaps of GaN and AlN are 8% too narrow, and the other hybrids' 5 to 16% too wide. Oxides' gaps may be further off.", "relaxation_energies": "Missed. 20 were too large by 0.17 eV on average (53% of the measured mean), as an offset and not a factor, and the other hybrids' were larger still. In GaN about 0.07 eV of that comes from how the measured ones are defined. Changes within a host were good to 28%, and those over 0.1 eV had the right sign in 96% of pairs. Ten phonon energies were 37% too low, largely as they leave out the ions beyond the cell.", "light": "Missed. All 16 energies were too low, by 0.45 eV on average (17%; DD-r²SCAN's missed by 12% and HISS's by 11%) and by up to 1.3 in ZnO, though changes over 0.2 eV within a host all had the right sign. Ten widths in GaN were within 11% on average, but their order was unreliable.", "cross_sections": "Missed badly. 30 of 44 got a value. The 16 that release under three times their relaxation energy were off by a median factor of 10, and by up to 10⁵. The other 14 were off by a median factor of about 6,000, and by up to 10¹⁰ or more, nearly all too low, as were all 7 at attractive centres.", "barriers": "Missed. The cross-sections' own had a value for only 11, which missed by 0.02 eV on average, or as much as their size. Of the 16 classical barriers on the curves, 8 were under 0.1 eV, and the rest were 0.12 to 2.3 eV. So a high barrier or a small cross-section here doesn't show that the real capture is slow."}, "known_error": "A random sample, of 69 levels of 25 defects, was repeated in HSE06 in a cell about twice as large, at one k-point. In gaps over 2 eV the levels moved by 0.3% of the gap on average, the relaxation energies by 1.5% of their mean and the barriers by 5% of theirs. In narrower gaps those were 1.3%, 7% and 27%, the last mostly in a few cases. Cross-sections typically moved under twofold, but at worst by over 10⁵ (in Ge). By the later, fuller set of those repeats, about one in nine distances between the minima, and one in seven Huang–Rhys factors, moved by 10% or more. Searching 26 crossings in all coordinates changed their barriers by about 20% of their mean, and lowered 5 by over 0.1 eV. In a small cell, VASP's HSE06 repeated 172 sums of the two relaxation energies to 0.3% of their mean in the wider gaps, and to 0.5% in the narrower. In one more it ended in another electronic state, and was 55% higher. A barrier that rests on an extended curve is rough. Searching 61 defects again, with three times the random moves, found a lower state at 7 of their 183 stable charges (4%).", "definitions": "Q is the mass-weighted distance along the straight line from the higher charge's minimum (x = 0) to the lower's (x = 1). A charge's relaxation energy is its energy at the other's structure above its own minimum. Its phonon energy is from the cell's curvature along Q about that minimum, and its Huang–Rhys factor counts the phonons in its relaxation. A barrier on the curves is the least classical energy at which the two states meet, with the carrier at its band's edge. Tunnelling or a crossing off the line can make a real activation energy far lower, and a repulsive centre's field adds to it. Marcus's is (released − λ)²/4λ, for the mean relaxation energy λ, where the two are within twofold. A capture is inverted if it releases more than the final charge's relaxation energy. Light's energies are vertical ones, between the level and that band's edge. They're given where they lie in the gap and both charges keep the carrier on the defect, and don't show that it glows. A width is at half height, for a Gaussian. It takes one vibration along the line for all those in the cell, and so is narrower than they would give wherever soft and stiff ones both take part. A cross-section is for direct capture by many phonons alone, into one final structure, and is the coefficient over √(3kT/m), with the density-of-states mass. It leaves out capture through excited or hydrogen-like states, other vibrations, Auger capture and light, so a real one can be far larger. The carrier is taken to be in its band, though many oxides trap holes by themselves. A host's atom between the sites, with an empty site beside it, has sometimes just swung aside by about 1 Å, with its bonds whole. A small v is a vacancy.", "notes_with_values_in_HSE06_unless_they_name_another_method": ["In this host HSE06 traps a hole with no defect, about 0.11 eV from its band's edge. So a defect binds one only by as much as its level is deeper than that.", "Some of these results are doubtful; see the notes after them."], "band_gap_eV": {"HSE06": 5.72, "DD-r²SCAN": 6.58, "HISS": 6.58, "r²SCAN": 4.59}, "level_above_valence_band_eV": {"HSE06": 2.01, "DD-r²SCAN": 2.47, "HISS": 2.57, "r²SCAN": 1.22}, "distance_between_the_minima_u½Å": {"HSE06": 2.84, "DD-r²SCAN": 2.89, "HISS": 2.96, "r²SCAN": 2.7}, "longest_move_of_an_atom_Å": {"HSE06": 0.23, "DD-r²SCAN": 0.25, "HISS": 0.27, "r²SCAN": 0.2}, "part_of_each_relaxation_energy_from_ions_beyond_the_cell_eV": 0.28, "states": [{"charge": 2, "net_spin_μB": 1, "structure_in_HSE06": "One Mg lies 0.83 Å from a 7-fold site of Hf, with 4 O at 1.92 to 2.01 Å and 1 N at 2.03 Å. One N lies between the sites, with 2 O at 1.30 to 1.35 Å, 1 Mg at 2.03 Å and 1 Hf at 2.61 Å. A 3-fold site of O is empty, 2.71 Å from the Mg and 1.66 Å from the N. Those two atoms are 2.03 Å apart.", "relaxation_energy_eV": {"HSE06": 1.43, "DD-r²SCAN": 1.5, "HISS": 1.56, "r²SCAN": 1.26}, "phonon_energy_meV": {"HSE06": 35, "DD-r²SCAN": 35, "HISS": 34, "r²SCAN": 35}, "Huang_Rhys_factor": {"HSE06": 36.0, "DD-r²SCAN": 38.0, "HISS": 41.0, "r²SCAN": 31.0}}, {"charge": 1, "net_spin_μB": 0, "structure_in_HSE06": "One Mg lies 0.69 Å from a 7-fold site of Hf, with 4 O at 1.95 to 2.03 Å and 1 N at 1.97 Å. One N lies between the sites, with 2 O at 1.41 to 1.45 Å, 1 Mg at 1.97 Å and 1 Hf at 2.30 Å. A 3-fold site of O is empty, 2.59 Å from the Mg and 1.46 Å from the N. Those two atoms are 1.97 Å apart.", "relaxation_energy_eV": {"HSE06": 1.44, "DD-r²SCAN": 1.51, "HISS": 1.6, "r²SCAN": 1.32}, "phonon_energy_meV": {"HSE06": 36, "DD-r²SCAN": 37, "HISS": 38, "r²SCAN": 35}, "Huang_Rhys_factor": {"HSE06": 35.0, "DD-r²SCAN": 37.0, "HISS": 38.0, "r²SCAN": 33.0}}], "electron_capture": {"reaction": "Mg_Hf–N_O(+2) + e⁻ → Mg_Hf–N_O(+1)", "centre": "attractive", "energy_released_eV": {"HSE06": 3.71, "DD-r²SCAN": 4.11, "HISS": 4.0, "r²SCAN": 3.37}, "Marcus's_barrier_eV": {"HSE06": 0.9, "DD-r²SCAN": 1.13, "HISS": 0.93, "r²SCAN": 0.83}, "emitted_light_eV": {"HSE06": 2.27, "DD-r²SCAN": 2.6, "HISS": 2.41, "r²SCAN": 2.05}, "its_width_at_0_K_eV": {"HSE06": 0.58, "DD-r²SCAN": 0.59, "HISS": 0.61, "r²SCAN": 0.56}, "absorbed_light_that_frees_the_carrier_eV": {"HSE06": 5.14, "DD-r²SCAN": 5.6, "HISS": 5.56}, "doubts_on_the_cross_section": "An attractive centre often captures much faster through its hydrogen-like states.", "direct_multiphonon_cross_section_at_300_K_cm²": {"HSE06": 3.6e-24, "DD-r²SCAN": "under 1e-24", "HISS": 1.6e-24, "r²SCAN": 5.2e-23}, "in_HSE06": {"coupling_eV_per_u½Å": 0.0072, "coupling_taken_at": "Mg_Hf–N_O(+1)", "Sommerfeld_factor_at_300_K": 21.0, "coefficient_at_300_K_cm³_per_s": 3.4e-17, "cross_section_cm²": {"150 K": "under 1e-24", "450 K": 9.6e-23}, "its_activation_energy_near_300_K_eV": 0.18}}, "hole_capture": {"reaction": "Mg_Hf–N_O(+1) + h⁺ → Mg_Hf–N_O(+2)", "centre": "repulsive", "energy_released_eV": {"HSE06": 2.01, "DD-r²SCAN": 2.47, "HISS": 2.57, "r²SCAN": 1.22}, "barrier_on_the_curves_eV": {"HSE06": 0.07, "r²SCAN": 0.0}, "Marcus's_barrier_eV": {"HSE06": 0.06, "DD-r²SCAN": 0.16, "HISS": 0.16, "r²SCAN": 0.0}, "emitted_light_eV": {"HSE06": 0.58, "DD-r²SCAN": 0.98, "HISS": 1.01}, "its_width_at_0_K_eV": {"DD-r²SCAN": 0.59, "HISS": 0.61}, "absorbed_light_that_frees_the_carrier_eV": {"HSE06": 3.45, "DD-r²SCAN": 3.98, "HISS": 4.17, "r²SCAN": 2.54}, "doubts_on_the_cross_section": "With the coupling at Mg_Hf–N_O(+1) instead, HSE06 gives 1.4e-19 cm².", "direct_multiphonon_cross_section_at_300_K_cm²": {"HSE06": 1.9e-18, "DD-r²SCAN": 1.1e-19, "HISS": 9.2e-20, "r²SCAN": 9.7e-18}, "its_range_among_the_hybrids_in_decades": 1.3, "in_HSE06": {"coupling_eV_per_u½Å": 0.016, "coupling_taken_at": "Mg_Hf–N_O(+2)", "Sommerfeld_factor_at_300_K": 0.0014, "coefficient_at_300_K_cm³_per_s": 1.3e-11, "cross_section_cm²": {"150 K": 1.8e-19, "450 K": 6.3e-18}, "its_activation_energy_near_300_K_eV": 0.08}}, "agreement_between_methods": {"the_level_lies": {"in the gap's lower half": "HSE06, DD-r²SCAN, HISS and r²SCAN"}, "the_lower_barrier_on_the_curves_is": {"the hole's": "HSE06, DD-r²SCAN, HISS and r²SCAN"}, "the_electron's_capture_is": {"inverted": "HSE06, DD-r²SCAN, HISS and r²SCAN"}, "the_hole's_capture_is": {"inverted": "HSE06, DD-r²SCAN and HISS", "not inverted": "r²SCAN"}, "range_of_λ_among_the_hybrids_as_percent_of_its_mean": 9}, "atoms_in_HSE06": {"orbital_that_takes_the_carrier": "By Löwdin's projections at x = 0.5 and one k-point, which can make like atoms differ, it has 50% on N1 (mostly p), 18% on O1 (mostly p), 11% on O2 (mostly p) and 8% on Hf2 (mostly d), and 1% on the half of the atoms that is furthest from the defect.", "bonds_and_near_distances_that_change_most_Å_from_+2_to_+1": ["Hf2–N1 2.614 → 2.301", "Hf3–O2 2.263 → 2.146", "Hf2–O11 2.107 → 2.222", "O1–N1 1.301 → 1.410", "O2–N1 1.352 → 1.453", "Hf2–O2 2.146 → 2.049"], "columns": "atom | place at x = 0, in Å from the defect's middle | move to x = 1, in Å | moments at x = 0 and 1, in μB | Bader charges likewise", "nearest_atoms": ["Mg1 | -1.47 0.09 -0.29 | 0.14 0.03 0.02 | 0.03 0.00 | 1.74 1.74", "N1 | 0.40 0.72 0.18 | 0.12 -0.18 0.08 | 0.49 0.00 | 0.12 -0.28", "O1 | 0.64 1.68 -0.66 | 0.12 -0.11 0.00 | 0.21 0.00 | -0.81 -0.93", "O2 | 0.35 1.17 1.46 | -0.08 -0.03 0.10 | 0.14 0.00 | -0.86 -0.95", "O3 | -1.44 -1.28 -1.64 | 0.00 0.01 0.00 | 0.00 0.00 | -1.45 -1.45", "O4 | -2.27 1.44 0.91 | -0.03 -0.01 -0.01 | 0.00 0.00 | -1.46 -1.45", "O5 | -1.83 -1.33 1.06 | -0.01 0.00 -0.01 | 0.00 0.00 | -1.44 -1.44", "O6 | -1.82 1.34 -1.82 | 0.00 0.00 0.01 | 0.00 0.00 | -1.45 -1.45", "O7 | 3.09 -1.27 0.92 | 0.04 0.00 -0.01 | 0.01 0.00 | -1.42 -1.43", "Hf1 | 2.34 -2.49 -0.71 | 0.00 0.02 0.01 | 0.00 0.00 | 2.75 2.75", "Hf2 | 1.92 -0.13 2.14 | -0.07 0.06 -0.09 | 0.04 0.00 | 2.73 2.71", "O8 | 1.43 -1.54 -2.33 | 0.01 -0.01 -0.01 | 0.00 0.00 | -1.37 -1.37", "O9 | 0.60 -1.55 2.63 | 0.01 -0.03 -0.01 | 0.00 0.00 | -1.37 -1.38", "O10 | 2.92 1.41 0.83 | 0.05 0.02 0.01 | 0.00 0.00 | -1.40 -1.39", "Hf3 | -1.18 2.50 2.46 | 0.01 -0.03 -0.02 | 0.02 0.00 | 2.79 2.79", "O11 | 2.96 -1.20 3.62 | -0.01 0.00 -0.02 | 0.00 0.00 | -1.40 -1.41"]}, "curves_in_HSE06": {"columns": "x | Q in u½Å | the cell's energy in eV above its own minimum, of Mg_Hf–N_O(+2) | of Mg_Hf–N_O(+1). Brackets mark a point that the curve leaves out, as one charge's electrons are changing their state there or before it, and a dash one that wasn't obtained.", "points": ["-1.48 | -4.19 | 2.609 | (6.382)", "-0.72 | -2.04 | 0.603 | 3.257", "-0.35 | -0.99 | 0.141 | 2.059", "0.00 | 0.00 | 0.000 | 1.161", "0.25 | 0.71 | 0.072 | 0.666", "0.50 | 1.42 | 0.288 | 0.302", "0.75 | 2.13 | 0.646 | 0.077", "1.00 | 2.84 | 1.145 | 0.000", "1.34 | 3.80 | 2.028 | 0.151", "1.67 | 4.73 | (2.823) | 0.617", "1.99 | 5.65 | – | 1.420", "2.32 | 6.57 | – | 2.624"]}, "host_crystal": {"primitive_cell_Å": ["5.1136 0.0000 -0.0068", "0.0000 5.1816 0.0000", "-0.8647 0.0000 5.2237"], "supercell_matrix": [[-1, 2, -1], [1, 2, 1], [2, -1, -1]], "nearest_image_Å": 12.4, "means_over_directions_in_r²SCAN": {"optical_permittivity": 4.55, "static_permittivity": 17.6, "mean_longitudinal_optical_phonon_meV": 83}, "masses_of_one_band_and_valley_in_HSE06": {"electron": {"density_of_states": 1.6, "harmonic_mean": 1.3}, "hole": {"density_of_states": 3.1, "harmonic_mean": 2.7}}}, "notes_on_the_results": {"notes_with_values_in_HSE06_unless_they_name_another_method": ["In Mg_Hf–N_O(+2), N has left its site.", "In Mg_Hf–N_O(+1), N has left its site.", "In r²SCAN the search's lowest Mg_Hf–N_O(+1) had a net spin of 2 μB, but that method's values here are at HSE06's spin."]}, "run_times": ["HSE06 relaxation and search for lower electronic states in our DFT code, 3 runs (144 atoms): 33 to 35 s each on one H100.", "HSE06 in our DFT code: both charges' relaxations, the points of both curves, and the searches for lower electronic states (144 atoms): 230 s on one H100.", "HSE06 relaxation of the perfect supercell, and band edges in the primitive cell, in our DFT code (144 atoms): 19 s on one H200.", "HSE06 electron–phonon couplings with the band edges in our DFT code (144 atoms): 152 s on one H100.", "DD-r²SCAN in our DFT code: both charges' relaxations, the points of both curves, and the searches for lower electronic states (144 atoms): 275 s on one H100.", "DD-r²SCAN relaxation of the perfect supercell, and band edges in the primitive cell, in our DFT code (144 atoms): 17 s on one H200.", "HISS in our DFT code: both charges' relaxations, the points of both curves, and the searches for lower electronic states (144 atoms): 290 s on one H100.", "HISS relaxation of the perfect supercell, and band edges in the primitive cell, in our DFT code (144 atoms): 49 s on one H200.", "r²SCAN in our DFT code: both charges' relaxations, the points of both curves, and the searches for lower electronic states (144 atoms): 1,275 s on 32 vCPUs (AMD EPYC 9755).", "r²SCAN relaxation of the perfect supercell, and band edges in the primitive cell, in our DFT code (144 atoms): 20 s on 32 vCPUs (AMD EPYC)."]}